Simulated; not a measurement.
{"formula": "Ce3Au3Bi4", "space_group": "I-43d", "property": "effective masses", "method": {"name": "r²SCAN+rVV10 without spin–orbit coupling or phonons, as the bare bands' conductivity masses, averaged over each edge's carriers at 300 K", "program": "The DFT code and BoltzTraP2 26.3.1", "known_error": "We have no test on magnets or on bands as narrow as its holes', whose masses depend strongly on the functional, and whose real carriers often hop as small polarons."}, "notes": ["The distance to the next band is the least at one k-point, among the states within 0.1 eV of the edge.", "The masses are averaged over magnetic domains.", "Spin–orbit coupling on its heavy atoms can change the masses markedly.", "The moments are held in their order, which a real crystal may have lost at 300 K. Another order, even of nearly the same energy, can halve or double a heavy mass.", "Coordinates of k are in the reciprocal axes of the conventional cell.", "The remaining notes are on the crystal's structure and ground state.", "r²SCAN leaves the 4f electron of trivalent Ce at the Fermi level, which can make an insulator a metal. A partly filled 4f shell has several states in r²SCAN, and a calculation can end in one that is up to 0.1 eV per atom above the lowest.", "The ground state leaves out spin–orbit coupling, which may narrow or close its gap.", "In our tests on intermetallic compounds and pnictides of trivalent Ce, HSE06 narrowed the gap in over a third, and widened it in most others. So the gap in r²SCAN+rVV10 can be too wide as well as too narrow.", "r²SCAN+rVV10 can choose the wrong magnetic order, or give one to a crystal that really has none."], "caution": "Some of these results are doubtful; see the notes after them.", "values": {"electron_mass_mₑ": 0.35, "electron_density_of_states_mass_mₑ": 1.0, "effective_density_of_conduction_states_at_300_K_per_cm3": 2.5e+19, "conduction_bottom_at": "near k = (0.6, 0, 0)", "distance_to_the_next_conduction_band_of_its_spin_eV": 0.0, "hole_mass_mₑ": 4.7, "hole_density_of_states_mass_mₑ": 8.3, "effective_density_of_valence_states_at_300_K_per_cm3": 6.1e+20, "valence_top_at": "near k = (0.22, 0.11, 0)", "distance_to_the_next_valence_band_of_its_spin_eV": 0.0}, "structure": {"cell": {"a": 10.264}, "sites": [["Ce", "12a", 0.375, 0, 0.25], ["Au", "12b", 0.875, 0, 0.25], ["Bi", "16c", 0.0882, 0.0882, 0.0882]], "relaxed_in": "r²SCAN+rVV10", "starting_structure": "a calculated one from the Materials Project"}, "ground_state": {"method": "r²SCAN+rVV10", "program": "dft", "energy_above_hull_meV_per_atom": 0, "magnetic_order": "antiferromagnetic", "kind_of_order_is_decided_in_this_method": false}, "notes_on_the_results": {"notes": ["HSE06 puts the valence top near k = (0.58, 0.02, 0), so the holes' masses may differ from these.", "The gap of these bands, 0.47 eV, is well under HSE06's, 0.83, so their edges may be other states than the real ones, or have other shapes.", "The conduction band may be cerium's 4f, which r²SCAN misplaces.", "The remaining notes are on the crystal's structure and ground state.", "The magnetic order is undecided, since the lowest states are too close to rank with confidence.", "The gap depends on the order: in r²SCAN+rVV10 and on the same k-points, another state, with a net moment of 1.0 μB per formula unit, has a gap that is 0.05 eV narrower.", "The magnetic order is in doubt, since the runs that ranked the orders may have filled the orbitals differently."]}, "run_times": {"this_property": ["r²SCAN+rVV10 single point with band energies, 7 runs (20 atoms, 5×5×5 k-mesh, spin-polarised): from 43 min (bands at 23 k-points) to 60 min (bands at 266 k-points) on 16 vCPUs (AMD EPYC), summing to 5.9 h.", "BoltzTraP2, band interpolation and Boltzmann transport (20 atoms, 36 bands, 697 irreducible k-points): 28 s on 4 vCPUs (AMD EPYC).", "Together these used 95 vCPU-hours."]}}